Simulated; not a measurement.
{"formula": "CaMgAu", "space_group": "Pnma", "property": "barrier to an atom's migration", "of": {"atom": "Au", "mechanism": "vacancy", "path": "the easiest that leads in all three directions"}, "method": {"name": "r²SCAN in a supercell, on paths from nudged elastic bands in the learned potential PET-MAD", "program": "The DFT code, with UPET 0.3.1 and ASE 3.30 for the paths", "known_error": ""}, "notes": ["The barrier is the least energy, above the lowest form of one isolated vacancy, at which the hops that were found join into one network in three directions. The energy to make the vacancy, its binding to other defects, and zero-point motion are left out.", "The supercell has 48 atoms and repeats every 11.4 Å, with the crystal's lattice held. The vacancy is neutral, since the crystal is a metal.", "The potential's own figures, the neighbours at the saddle and the size corrections come from structures that the learned potential PET-MAD relaxed and DFT didn't. The potential was trained on r²SCAN.", "Each energy has its own size correction, for the strain between the defect and its periodic copies, which the potential finds in a cell of 288 atoms.", "The search follows a limited number of forms and hops, and can miss a lower path.", "Fixed settings of the search for hops, unless a run says otherwise: BFGS relaxes the defect's forms to 0.015 eV/Å or for 150 steps, whichever comes first. Each hop is first relaxed halfway along, in up to 5 of the roomiest ways past the atoms in between. Only hops that may bear on a barrier, and a few more, get a band, by one of those ways. Another way gets one only if its middle lies below that band's top, so a lower way can be missed. A band starts with 5 to 9 images between its ends, and has springs of 1 eV/Å² and the improved tangent. FIRE moves it to 0.3 eV/Å or for 25 steps, and then, with its top image climbing and looser limits for the others, to 0.04 eV/Å or for 80 steps. A band that passes a resting place is split there. A top image that hasn't settled is then moved on its own, by BFGS. A hop is given up if its ends relax to other places, if over 0.12 eV/Å is left on its top image, or if an atom jumps over 2.2 Å between images. In a larger cell BFGS relaxes each form and saddle to 0.01 eV/Å or for 110 steps, with a saddle kept from moving along its unstable mode, or along its band if none is found. It counts as lost there if its fastest atom's distance to one of its 4 nearest neighbours changes by over 0.3 Å. Any band still running 120 minutes into the search is stopped, and so is any relaxation at 180 minutes.", "Fixed settings of the denser bands in PET-MAD: up to 12 hops that still have no saddle, and may decide the easiest path or the barrier that was asked for, get such bands from two starts, and keep the lower. Those have 7 to 35 images between their ends, whatever number the run has set, and springs of 5 eV/Å². FIRE moves them whole for up to 250 steps, and only then do their top images climb, by BFGS. They are given up 220 minutes into the search, and in this potential the search's other two limits on time are 180 minutes longer than usual.", "Fixed settings of DFT's correction of a hop: it takes up to 10 quasi-Newton steps, which start from the potential's force constants and move no atom over 0.2 Å. They end once the next is predicted to change the energy by under 0.02 eV, or 0.06 after the last that is allowed, and that change is added. A saddle whose first forces reach 0.15 eV/Å (rms) is also tested by a step off it, if any step is left.", "The values leave out spin–orbit coupling."], "caution": "Some of these results are doubtful; see the notes after them.", "values": {"barrier_in_all_three_directions_eV": 2.53, "hops_calculated_in_DFT": [{"between": "two Au sites", "length_Å": 4.87, "direction": "along ⟨011⟩", "saddle_above_the_lowest_form_eV": 2.53}, {"between": "two Au sites", "length_Å": 4.65, "direction": "along ⟨221⟩", "saddle_above_the_lowest_form_eV": 2.56}, {"between": "two Au sites", "length_Å": 5.02, "direction": "along ⟨221⟩", "saddle_above_the_lowest_form_eV": 2.71}], "neighbours_of_the_moving_atom": {"at_the_limiting_saddle": "2 Mg at 2.52 to 2.70 Å and 2 Ca at 2.62 to 2.66 Å", "nearest_other_atom_there": "Au at 2.95 Å", "nearest_Mg_there_had_they_not_moved": "2.28 to 2.75 Å", "nearest_Mg_when_it_is_on_its_lattice_site": "4 at 2.81 to 2.87 Å"}, "size_correction_in_the_barrier_eV": -0.04, "by_the_learned_potential_alone": {"barrier_in_all_three_directions_eV": 2.51, "energies_along_the_limiting_hop_without_size_correction_eV": [0.01, 0.3, 1.28, 2.28, 2.55, 2.37, 1.93, 1.36, 0.71, 0.26, 0.0], "limiting_hop_bows_by_Å": 1.1}}, "structure": {"cell": {"a": 7.419, "b": 4.383, "c": 8.677}, "sites": [["Ca", "4c", 0.0347, 0.25, 0.1748], ["Mg", "4c", 0.1374, 0.25, 0.5613], ["Au", "4c", 0.2662, 0.25, 0.8737]], "relaxed_in": "r²SCAN", "starting_structure": "a calculated one from the Materials Cloud three-dimensional crystals database, as copied in the data set Massive Atomic Diversity"}, "ground_state": {"method": "r²SCAN", "program": "dft", "energy_above_hull_meV_per_atom": 0, "magnetic_order": "none"}, "notes_on_the_results": {"notes": ["For the lowest vacancy, the limiting saddle and the other saddles, DFT's energy is that of a structure which the potential relaxed and DFT didn't, since DFT's forces on it were already small. The path also needs 1 other kind of hop, with a lower saddle, which this calculation left to the potential. Only hops between Au's own sites were tried, though in an alloy a path through another element's may be lower.", "On the potential's vacancy and saddle, r²SCAN found forces of 0.04 eV/Å (rms), for which the change from relaxing, under 0.02 eV, was only estimated.", "Of 6 candidate hops, the potential has a finished band for each. With no correction for the cell's size, it has the limiting hop's top at 2.55 eV. The lowest hops that this calculation left to the potential are one of 4.29 Å along ⟨201⟩, with its top at 1.81 eV; one of 4.38 Å along b, at 2.30 eV; one of 6.13 Å, at 3.30 eV.", "The easiest path, which crosses the crystal along a, takes 1.76 eV, by a calculation that rests partly on structures which only the potential relaxed.", "In the supercell the potential has 1.81 eV for the saddle that limits its own easiest path, and on the same structures, with no atom moved, a second potential, PET-OMat, has 1.70 eV."]}, "run_times": {"this_property": ["The learned potential PET-MAD, relaxations and nudged elastic bands for a vacancy's hops, then single points of the smaller cell in PET-OMat (47 atoms, at least 6 paths, minima and saddles relaxed again with 287 atoms): 2.6 min on 16 vCPUs (AMD EPYC).", "The learned potential PET-MAD, finite-difference Hessian to precondition DFT's steps, 4 runs (47 atoms): 37 to 50 s each on 4 vCPUs (AMD EPYC), summing to 3.1 min.", "r²SCAN single point, 4 runs (47 atoms, 4×4×4 k-mesh): 2.3 to 4.5 min each on 16 vCPUs (Intel Xeon), summing to 12 min.", "Together these used 4.1 vCPU-hours."]}}